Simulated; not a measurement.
{"formula": "Sr2Ni2In", "space_group": "Cmmm", "property": "optical response and colour of a metal", "method": {"name": "r²SCAN", "program": "dft", "known_error": "In our tests on 21 metals, its reflectance near 633 nm missed the measured one by 4 percentage points in the median, but by 19 to 28 in copper, TiN and AuAl₂, and in an earlier test by 38 in VN."}, "notes": ["The spectrum is that of independent particles, without local fields or spin–orbit coupling. The free electrons' damping isn't calculated, but taken as 0.1 eV. The transitions between bands are smeared by 0.1 eV, and their lifetimes, which would smooth peaks and dips, are left out.", "A reflectance is a flat surface's at normal incidence, and the colour is that of its mirror reflection in daylight. They and ε are means over polarisations. The film is free-standing and has that mean ε, and the sunlight is AM1.5G. The sphere is far smaller than the wavelength, and a value for a range is a mean over photon energy.", "These are the figures of the magnetic order that is given, and can change much with that order. The plasma energy and colour can be far off if the moments are false.", "The lowest plasmon is taken as the first energy at which ε₁ rises through zero with an ε₂ under 2, or under 5 if that zero is sharp. The strongest peak of energy loss can lie far higher. Over 8 eV ε₁ often grazes zero, so the plasmon can be many eV wide, and another zero could have counted. Its energy hasn't been tested against measurement."], "caution": "The crystal's structure or ground state is in some doubt; see the notes after the results.", "values": {"unscreened_plasma_energy_of_free_electrons_eV": 4.05, "least_unscreened_plasma_energy_over_polarisations_eV": 3.96, "polarisation_of_plasmon_and_onset": "none, as they are those of the mean ε", "lowest_plasmon_eV": 10.62, "interband_onset_eV": null, "reflectance_percent": {"450 nm": 55, "550 nm": 55, "633 nm": 55, "650 nm": 55}, "permittivity_at_633_nm": {"ε1": -4.0, "ε2": 15}, "interband_ε2": {"0.5 eV": 49, "0.75 eV": 30, "1 eV": 25, "1.25 eV": 21, "1.5 eV": 19, "2 eV": 15, "3 eV": 7.5, "5 eV": 3.6}, "plasmonic_quality_−ε1/ε2_at_633_nm": 0.27, "colour_CIELAB": {"L*": 79, "a*": -1, "b*": 0, "C*": 1}, "sunlight_absorbed_by_an_opaque_piece_percent": 40, "daylight_through_a_10_nm_film_percent": 31, "width_of_hyperbolic_range_eV": 0.0, "absorption_of_a_small_sphere_in_water_um2_per_um3": {"400 to 700 nm": 23, "700 to 1350 nm": 7.4}, "mean_interband_ε2_from_800_to_2500_nm": 27}, "structure": {"cell": {"a": 4.036, "b": 13.672, "c": 4.417}, "sites": [["Sr", "4i", 0, 0.1349, 0], ["Ni", "4j", 0, 0.294, 0.5], ["In", "2c", 0.5, 0, 0.5]], "relaxed_in": "r²SCAN", "starting_structure": "a calculated one from the Alexandria database"}, "ground_state": {"method": "r²SCAN", "program": "dft", "energy_above_hull_meV_per_atom": 122, "magnetic_order": "ferromagnetic", "kind_of_order_is_decided_in_this_method": false}, "notes_on_the_results": {"notes": ["The free electrons' plasma energy is 4.05 eV (4.0 along a, 4.0 along b and 4.2 along c). With the transitions between bands, the lowest plasmon lies at 10.62 eV, where the mean ε₁ rises through zero and ε₂, with the free electrons' part, is 0.75. By axis, the lowest plasmons are: 7.83 eV along a, none under 8 eV along b and none under 8 eV (a zero at 1.47 eV is too damped) along c.", "The mean ε₂ of the transitions between bands is already over 1 at 0.3 eV, the lowest energy that is looked at, so no onset is given. A clear window, in which it stays under 1 just above the plasmon, is looked for only where the plasmon lies under 5 eV.", "At 633 nm, by axis, ε is −6.7 + 13i along a, −5.8 + 19i along b and 0.53 + 13i along c. Depending on the polarisation, it reflects 59% along a, 59% along b and 46% along c, a contrast of 14 points by the unrounded values.", "The absorption of a small sphere of it in water has no strong, clear peak between 0.5 and 5 eV, but rises to 111 μm² per μm³ by 5 eV. The sphere's plasmon needs ε₁ near −3.5 and a small ε₂.", "From 1.47 eV to 2.19 eV, ε₁ is negative for one polarisation and positive for another, and that is the widest of several such stretches. But to count as hyperbolic it has to be larger in size than ε₂ in both, and no such range is 0.05 eV wide. Within that stretch it comes nearest at 1.72 eV, where ε is −10 + 15i along a, −6.5 + 20i along b and 1.5 + 12i along c.", "The remaining notes are on the crystal's structure and ground state.", "Another structure of this formula, one built by analogy with a form of Sr₂Pd₂In, in space group C2/c, lies 29 meV per atom below the crystal.", "The magnetic order is undecided, since the lowest states are too close to rank with confidence. DFT often gives a metal weak moments that the real one lacks, so this one's may not be real."]}, "run_times": {"this_property": ["r²SCAN single point with independent-particle optics (5 atoms, 768 k-points, 91 bands, k·p interpolation between the k-points, spin-polarised): 5.0 min on 4 vCPUs (Intel Xeon)."]}}